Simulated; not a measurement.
{"formula": "Ba3SrRu2O9", "space_group": "P-3m1", "property": "magnetocrystalline anisotropy and orbital moments", "method": {"name": "r²SCAN with spin–orbit coupling, in the projected form, by second variation", "program": "dft", "known_error": "On insulators with first-row d³ or high-spin d⁵ ions in our tests, it missed the measured anisotropy by up to 0.35 meV per magnetic atom. On eight of those in the DFT code, second variation missed by up to 0.13 meV, which was half of that crystal's measured value, and gave the wrong sign for one with a tiny anisotropy. r²SCAN has no unique form for spins that can tilt. On 60 random magnets with small cells, in the DFT code but with older PAW data and coarser k-meshes, the spin–orbit part in its multicollinear form, which we trust less, differed from the projected form's by a median of 21%, and had the other sign for 6. In the projected form, second variation came within 10% of self-consistent runs for 56 of the 58 of those that had both."}, "notes": ["In the calculated order, spins are opposed in all of the Ru–Ru pairs at 4.11 Å and in none at 5.87 Å. The real crystal's pattern can be another.", "With 4d and 5d ions we have set three insulators against measurements, whose sizes are uncertain by a factor of two or three. For SrRu₂O₆ and NaOsO₃ r²SCAN gave the measured easy axis, but a smaller size, by up to about five times, or fifteen with canting left out. For (NH₄)₂ReF₆, with rubidium standing in for its ammonium, it gave about twice the size that a powder's susceptibility suggests, and the other sign.", "The anisotropy is for 0 K, and includes the dipolar energy. We haven't tested the orbital moments against measurements.", "An element's sites are numbered as they come in the structure.", "The remaining notes are on the crystal's structure and ground state.", "r²SCAN can choose the wrong magnetic order, or give one to a crystal that really has none."], "caution": "Some of these results are doubtful; see the notes after them.", "values": {"anisotropy_constant_MJ_per_m3": 0.39, "anisotropy_energy_meV_per_magnetic_atom": 0.27, "easy_axis": "c", "direction_is_clear_of_the_known_error": false, "orbital_moments_μB": {"spins along c": {"Ru": -0.016, "O2": 0.006}, "spins along a": {"Ru": -0.012, "O2": 0.006}}}, "structure": {"cell": {"a": 5.868, "c": 7.411}, "sites": [["Ba", "1a", 0, 0, 0], ["Ba", "2d", "1/3", "2/3", 0.3112], ["Sr", "1b", 0, 0, 0.5], ["Ru", "2d", "1/3", "2/3", 0.8428], ["O", "3e", 0.5, 0, 0], ["O", "6i", 0.1813, 0.8187, 0.6985]], "relaxed_in": "r²SCAN", "starting_structure": "a calculated one from the Alexandria database"}, "ground_state": {"method": "r²SCAN", "program": "dft", "energy_above_hull_meV_per_atom": 0, "magnetic_order": "antiferromagnetic"}, "notes_on_the_results": {"notes": ["Spin–orbit coupling is added to the collinear state by second variation. In r²SCAN the spin moments within atomic spheres are Ru ±1.42, O2 ±0.15 μB. Without spin–orbit coupling, and on a rough k-mesh, the gap is about 1.3 eV.", "The easy axis comes out as c. Spins at right angles to it, along a, cost 0.272 meV per magnetic atom more, so K = 0.395 MJ/m³, to within about 0.001 from the k-points and their smearing. In our tests on insulators semilocal functionals have missed by as much as this K, so which direction is easiest is in some doubt.", "In meV per magnetic atom, the energy along a less that along c is made of +0.281 from spin–orbit coupling in second variation and −0.008 from the dipolar fields between the atoms (without a sample's shape). Half the change in each element's spin–orbit energy is Ba −0.023, Sr −0.012, Ru +0.323, O −0.001. That splits what two elements cause together equally between them, and would add up to the first part if second order were exact.", "Orbital moments are means over a site's atoms, projected on orthogonalised (Löwdin) atomic orbitals, in second variation, and positive where parallel to the atom's spin.", "The dipolar part is summed over the spin density of the run without spin–orbit coupling. It leaves out each atom's field on itself, taking an atom to be all the points that lie nearest to it. With touching spheres as the atoms, it would be −0.007 meV per magnetic atom, in place of −0.008.", "In its projected form, r²SCAN sees the spin density only along the direction that is being tested, so a tilt of the spins away from that direction has no exchange field.", "The finest k-mesh has 384 points, with a smearing of 0.05 eV. The directions are compared by their free energies at that smearing. The PAW data and the cutoff, of 594 eV, are the defaults of the DFT code.", "The remaining notes are on the crystal's structure and ground state.", "Without a U, the gap in r²SCAN of a compound with moments on an open d shell can be several times too narrow.", "The ground state leaves out spin–orbit coupling, which is strong on Ru, and can change or remove the moments, and with them the order and any gap."]}, "run_times": {"this_property": ["r²SCAN single point (15 atoms, 48 k-points, spin-polarised): 26 s on 4 vCPUs (Intel Xeon).", "NumPy and SciPy, dipolar sum over the spin density: 17 s on 4 vCPUs (Intel Xeon).", "r²SCAN single point with force-theorem magnetic anisotropy, continued from the converged state (15 atoms, 48 k-points, 384-point k-mesh for the non-self-consistent bands, spin-polarised): 3.1 min on 4 vCPUs (Intel Xeon).", "Together these used 15 vCPU-minutes."]}}